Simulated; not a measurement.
{"step": "MoO(OH)* + H* → MoO* + H2O*", "face": "hexagonal MoSi₂(10-11)", "about": "Part of a network of reactions for the thermal atomic layer deposition of MoSi2 on itself. The slab was cut from the crystal at rev-vdW-DF2's lattice (a = 4.612, c = 6.600 Å), and is 6.8 Å thick, with its lowest 45% of atoms held and Si outermost. In rev-vdW-DF2 it had the lowest surface energy, by only 0.7%, of 24 endings of 6 low-index faces that aren't polar, each in its smallest cell, at chemical potentials midway between those of the film's equilibria with its two neighbouring solids. In rev-vdW-DF2's tests of this slab with Cl, CO and an adatom, a finer k-mesh than the energies' moved an energy of adsorption by up to 0.02 eV (1.5%), a wider cell (where the site was the same) by 0.02 eV (1.3%), and more held layers by 0.03 eV (2.0%), where the percentages are of those energies' mean size. The solid MoSi2 of a cycle's reactions is the usual form, against which this one's static energy is +0.028 eV an atom in rev-vdW-DF2. The film is taken to be this form of the crystal, though it may grow in another, or be amorphous.", "method": "Plane-wave PAW DFT in our DFT code. rev-vdW-DF2 made the structures and vibrations, from starts that learned potentials proposed, and r²SCAN+rVV10, optB88-vdW and RPBE are single points on those structures. optB88-vdW is close kin to rev-vdW-DF2, so their agreement shows little, and RPBE has no dispersion, so it binds large fragments too weakly. A star marks what is adsorbed. Each fragment is alone in its cell on a clean face, where a film that grows is crowded and rough. Energies are electronic, with no zero-point energy unless they say so. The slab is Mo18Si42, with its lowest 27 atoms held, in a cell of 1.07 nm² by 25 Å, with a dipole correction. Its k-mesh is 2×2 shifted for structures and 3×3 for energies, which are extrapolated from a Gaussian smearing of 0.2 eV. Each energy had a search for lower electronic states. rev-vdW-DF2's also tested for a magnet, and the other methods have spin only where it found one. Wavenumbers are with the slab held still, so by the reduced mass the stretch of a bond to one of its atoms is too low, by up to about half where that atom is much the lighter. Reactants and products are each at their lowest found, and apart, from runs that aren't among those timed here. Atoms count as bonded within 1.22 times the sum of their covalent radii plus 0.1 Å, and hollows of different stacking aren't told apart.", "search": "The learned potential PET-MAD began 36 scans and 80 guesses with the bonds half made, and refined the lowest. Another learned potential climbed from 32 copies of the lowest tops. A second search began from a low pose of MoO(OH)* that DFT had relaxed. DFT tried 3 of the lowest paths, and a lower one may exist. Moves between sites and conformers are taken to be faster than the step. One calculator jumped between all these structures, which is the likely cause of any warning on its trajectory's energy.", "known_errors": ["Against 15 barriers of small molecules on Ru, Rh, Ir and NiAl, derived from measurements (three are those of functionals that match molecular beams, one of them RPBE), the mean absolute error was 0.41 eV (46% of the mean size) in rev-vdW-DF2, 0.50 (55%) in r²SCAN+rVV10, 0.35 (39%) in optB88-vdW and 0.16 (18%) in RPBE. On average rev-vdW-DF2 put the 7 from the gas 0.56 eV (77%) too low, the 5 splittings on the surface 0.29 eV (31%) too low and the 3 recombinations 0.28 eV (22%) too high. In rev-vdW-DF2, 29 differences between them of over 0.2 eV (0.87 on average) were 58% off, and 86% had the right sign. So rev-vdW-DF2 missed our pass mark (0.2 eV and 25%, with differences under 50% off and 85% right in sign). RPBE met it. Trends between faces are barely tested. No measured case had a halogen, a precursor or a large ligand, or was on Mo or a silicide.", "In all 26 whole reactions that were checked against tabulated enthalpies (of metal halides, carbonyls and RuO₄), all four methods put the way from the gaseous precursor to the film too far uphill, by a mean 1.6 to 1.9 eV a molecule (47% to 57% of the mean size). Their spread doesn't show this error, and how it's shared among the steps is unknown.", "A random 162 steps were searched again on PET-MAD alone, about three times as hard and from another seed. In rev-vdW-DF2 its top was over 0.1 eV lower (about 14% of a typical barrier) in 24, and that much higher in 11. Only 10 of the lower ones were converged saddles that lead to the products, and those were at most 0.5 eV lower.", "As a test of the program alone, VASP made r²SCAN+rVV10 single points on the same structures for 1099 steps of smaller fragments without spin. Its barriers differed from our DFT code's by a mean 0.004 eV (0.6% of their mean size), and by at most 0.03."], "outcome": "The top is a saddle that was converged on DFT's forces, with a negative curvature along its mode. DFT relaxations from its two sides gave the structures before and after it. Those could stop at 0.05 eV/Å, so either may be a shelf and no true minimum. It's the highest point of a path of several stages, not all of which DFT followed.", "top_above_the_reactants_eV": {"rev-vdW-DF2": 1.98, "r²SCAN+rVV10": 2.13, "optB88-vdW": 2.07, "RPBE": 1.91, "range": "0.22 eV, 11% of their mean size (0.15 eV without RPBE)"}, "reaction_energy_eV": {"rev-vdW-DF2": 1.45, "r²SCAN+rVV10": 1.61, "optB88-vdW": 1.51, "RPBE": 1.24, "range": "0.37 eV, 25% of their mean size (0.16 eV without RPBE)", "signs": "agree"}, "rates": {"about": "By transition-state theory, at kT/h over the highest in free energy of the top and the two sides, with no tunnelling, diffusion or count of equivalent paths. Where two fragments meet, a constant is per site, and is to be multiplied by both coverages. The adsorbate's atoms vibrate harmonically on a rigid slab, with imaginary modes and those under 50 cm⁻¹ raised to that, which understates the entropy of what is loosely bound.", "°C": [200, 300, 400], "forward": {"rev-vdW-DF2_zero_point_change_to_the_top_eV": -0.07, "rev-vdW-DF2_prefactor_over_the_top_at_300_°C_per_s": "2.0e+13", "log10_rate_constant_per_s": {"rev-vdW-DF2": [-7.1, -3.5, -0.9], "r²SCAN+rVV10": [-8.6, -4.7, -2.0], "optB88-vdW": [-8.0, -4.2, -1.6], "RPBE": [-6.3, -2.8, -0.4], "range": [2.3, 1.9, 1.6], "range_without_RPBE": [1.5, 1.2, 1.1]}}, "backward": {"rev-vdW-DF2_zero_point_change_to_the_top_eV": -0.17, "rev-vdW-DF2_prefactor_over_the_top_at_300_°C_per_s": "1.8e+12", "log10_rate_constant_per_s": {"rev-vdW-DF2": [8.3, 9.0, 9.5], "r²SCAN+rVV10": [8.5, 9.2, 9.6], "optB88-vdW": [8.1, 8.8, 9.4], "RPBE": [6.9, 7.9, 8.6], "range": [1.6, 1.3, 1.0], "range_without_RPBE": [0.4, 0.4, 0.2]}}}, "in_rev-vdW-DF2": {"apart": {"MoO(OH)*": "Mo to 2 Mo and 3 Si; O to 1 Si; O to 1 Mo and 1 Si", "H*": "H to 1 Mo and 1 Si", "MoO*": "Mo to 2 Mo and 3 Si; O to 1 Mo and 1 Si", "H2O*": "O to 1 Si"}, "along_the_path": {"before": {"eV_against_the_top_on_the_structures_mesh": -1.62, "parting_Mo1–O2_Å": 2.24, "forming_O2–H5_Å": 2.83, "bonded": "Mo to 2 Mo and 3 Si; O to 1 Si; O to 1 Mo and 1 Si; H to 1 Mo and 1 Si"}, "top": {"eV_against_the_top_on_the_structures_mesh": 0.0, "parting_Mo1–O2_Å": 2.62, "forming_O2–H5_Å": 1.25, "bonded": "Mo to 2 Mo and 3 Si; O to 1 Si; O to 1 Mo and 1 Si"}, "after": {"eV_against_the_top_on_the_structures_mesh": -0.99, "parting_Mo1–O2_Å": 2.3, "forming_O2–H5_Å": 0.98, "bonded": "Mo to 2 Mo and 3 Si; O to 1 Mo and 1 Si"}}, "at_the_top": {"bonds_to_the_slab_Å": {"Mo1–Mo(s)": [2.37, 2.74], "Mo1–Si(s)": [2.39, 2.65, 3.1], "O2–Si(s)": [1.95], "O4–Si(s)": [1.71], "O4–Mo(s)": [2.18]}, "own_bonds_Å": {"O2–H3": 0.98, "Mo1–O4": 2.09, "O2–H5": 1.25}, "bader_charge_e": -1.24, "bader_charges_e": {"Mo1": 0.56, "O2": -1.25, "H3": 0.57, "O4": -1.38, "H5": 0.26}, "work_function_eV": {"clean": 5.07, "with_it": 4.37}, "d_band_centre_of_the_bonded_atoms_when_clean_eV": -0.19, "largest_move_of_a_slab_atom_Å": 0.48, "wavenumbers_cm-1": "1282i 119 155 184 229 244 330 368 378 540 603 700 862 1224 3509", "structure_Å": "Mo1 0.00 0.00 0.51; O2 -1.81 -1.74 1.23; H3 -1.87 -2.52 1.83; O4 -1.90 0.88 0.56; H5 -2.93 -1.37 0.84; Mo(s) 0.32 -0.95 -1.63; Mo(s) -1.02 1.93 -1.14; Si(s) 1.56 1.59 -0.35; Si(s) -1.73 -2.30 -0.63; Si(s) 2.39 -1.11 0.24; Si(s) -3.49 0.48 0.10"}}, "run_times": ["a search for a fragment's poses with the learned potential PET-MAD (64 atoms): 716 s on 16 vCPUs (Intel Xeon).", "a search for a step's saddles with the learned potential PET-MAD, 2 runs (65 atoms): 3,131 to 3,595 s each on 16 vCPUs (Intel Xeon).", "rev-vdW-DF2 search for a saddle and its ends in our DFT code, with the learned potential PET-MAD choosing the steps, 3 runs (65 atoms): 493 to 2,565 s each on 16 vCPUs (AMD EPYC, Intel Xeon).", "rev-vdW-DF2 relaxation of a slab in our DFT code (60 atoms): 35 s on 16 vCPUs (Intel Xeon).", "rev-vdW-DF2 single point on a slab in our DFT code, with a search for lower electronic states, 3 runs (60 to 65 atoms): 21 to 478 s each on 16 vCPUs (AMD EPYC, Intel Xeon).", "r²SCAN+rVV10 single point on a slab in our DFT code, with a search for lower electronic states, 2 runs (60 to 65 atoms): 78 to 94 s each on 16 vCPUs (AMD EPYC, Intel Xeon).", "optB88-vdW single point on a slab in our DFT code, with a search for lower electronic states, 2 runs (60 to 65 atoms): 38 to 91 s each on 16 vCPUs (Intel Xeon).", "RPBE single point on a slab in our DFT code, with a search for lower electronic states, 2 runs (60 to 65 atoms): 30 to 33 s each on 16 vCPUs (Intel Xeon).", "searches for saddles and their ends with a learned potential, and not DFT (65 atoms): 17 s on one shared H100.", "rev-vdW-DF2 force constants of an adsorbate by finite differences in our DFT code (65 atoms): 420 s on 16 vCPUs (Intel Xeon)."]}